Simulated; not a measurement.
{"molecule": "BF3(thf)", "what": "The cross section and rate for the ionisation of trifluoro(tetrahydrofuran)boron by electrons, with its polarisability, in the gas", "formula": "C4H8BF3O", "ligands": {"thf": "tetrahydrofuran"}, "about": "Each species is calculated as one molecule in vacuum, in its lowest form found. Molecules are chosen to fill series, and some have never been made.", "series": ["The ions of MF3(thf), in the gas", "The ions of B(thf)X3, in the gas", "The ions of BF3L (L neutral), in the gas"], "method": {"structure": "The lowest form found of the neutral, a singlet, from starts that the learned potential OrbMol-v2 proposed. It was relaxed in ωB97X-D3(BJ), in PySCF.", "cross_section": "The binary-encounter-Bethe (BEB) model of Kim and Rudd (Phys. Rev. A 50, 3954), a formula with no fitted constant, on the binding and kinetic energies of Hartree–Fock orbitals from PySCF 2.15.1. Those are in def2-TZVP. The level with the largest share (95%) of the orbital that ωB97X-D3(BJ)'s ion lacks is moved to ωB97M-V's vertical ionisation energy, as is any that lies above that, and the others keep Hartree–Fock's energies, which are often too deep. The rates depend strongly on those levels, so they're rougher than the peak. It's the total over all the ions that a collision gives, but leaves out excitation followed by autoionisation. Orbitals of like energies are listed together.", "on_G₀W₀'s_levels": "The same sum, on ωB97X-D3(BJ)'s orbitals in that basis, with their binding energies from PySCF's G₀W₀ (density-fitted, by analytic continuation), and with no level moved. Each estimates a band of the photoelectron spectrum, without spin–orbit coupling, though beyond about 20 eV a real band often breaks up into satellites. Levels that DFT puts deeper than 40 eV only keep DFT's energies, and are marked so. A level's make-up is Löwdin's, in the free atoms' orbitals.", "dipole_and_polarisability": "ωB97M-V without its VV10 term, in PySCF, with all electrons in x2c-TZVPPall and diffuse functions. The polarisability is the electronic part alone, from the dipole in small static fields."}, "checks_against_measurements": ["On 13 measured peak cross sections of main-group molecules (etchants, CO2 and halides of Si, Ga, Ge and Sn), BEB on Hartree–Fock's levels is off by a mean of 1.54 Å² (20.6%), and it misses the limits that were set beforehand (20% in values, 50% in their differences, and 85% of those with the right sign). Its mean signed error is -9.8%, and its largest is 3.71 Å². Its differences between related molecules are 38% off, and 10 of the 11 that are clearly not zero have the right sign. On those 13, BEB on G₀W₀'s levels is off by 22.7%, and misses the limits too. On 7 more (alcohols, oxides of nitrogen and C2H2), which are too few to judge, the two are off by 12.5% and 20.6%, or 16.1% and 19.5% with a rough value for SiMe4.", "The rates, and the cross sections away from the peak, aren't checked.", "On 240 measured photoelectron bands up to 20 eV, of 50 small closed-shell molecules with no metal (matched in order), G₀W₀ is off by a mean of 0.24 eV (1.6%) and at most 1.0 eV, which passes the limit of 3% that was set beforehand. On 58 measured first bands of closed shells, many with heavy atoms, G₀W₀ is off by a mean of 0.15 eV (1.3%) and at most 0.5 eV, which passes the limit of 3% that was set beforehand. Radicals' aren't checked.", "On 16 measured polarisabilities (of hydrides, halides, three metallocenes and OsO4), ωB97M-V is off by a mean of 0.31 Å³ (3.6%), which passes the limit of 6% that was set beforehand, as do its trends. It had no case like this one, so this counts as unchecked."], "vertical_ionisation_energy_eV": {"ωB97M-V": 11.58, "PBE0-D3(BJ)": 11.35, "r²SCAN-D4": 11.01, "B2GP-PLYP-D3(BJ)": 11.75, "CCSD(T)": 11.83}, "Hartree–Fock_orbitals_[binding_eV,kinetic_eV,electrons]": [[13.4, 50.4, 2, "moved to the ionisation energy"], [13.9, 31.0, 2], [14.3, 36.4, 2], [14.6, 37.3, 2], [15.2, 60.8, 2], [15.9, 91.0, 2], [16.2, 73.7, 2], [16.4, 81.3, 2], [16.6, 61.8, 2], [17.0, 72.8, 4], [17.2, 44.6, 2], [17.5, 55.0, 2], [18.1, 50.3, 2], [19.4, 64.0, 2], [19.7, 73.7, 2], [20.2, 46.6, 2], [20.5, 60.5, 2], [21.8, 58.4, 2], [23.2, 38.0, 2], [23.7, 44.2, 2], [28.3, 40.2, 2], [30.2, 40.1, 2], [39.5, 68.6, 2], [42.2, 105.0, 4], [43.5, 96.7, 2], [210.0, 296.9, 2], [307.2, 436.0, 8], [561.7, 794.4, 2], [714.4, 1013.3, 6]], "BEB_cross_section_Å²": {"12 eV": 0.0284, "15 eV": 0.363, "20 eV": 2.33, "30 eV": 6.94, "50 eV": 11.9, "70 eV": 13.7, "100 eV": 14.3, "200 eV": 12.4, "500 eV": 7.84, "1000 eV": 4.9}, "its_peak": {"eV": 98, "Å²": 14.3}, "BEB_rate_coefficient_for_Maxwellian_electrons_m³_per_s": {"kT = 2 eV": {"value": 6.7e-17, "with_the_methods'_highest_and_lowest_ionisation_energies": [6.2e-17, 8e-17]}, "kT = 3 eV": {"value": 8.9e-16, "with_the_methods'_highest_and_lowest_ionisation_energies": [8.6e-16, 9.7e-16]}, "kT = 5 eV": {"value": 8.9e-15, "with_the_methods'_highest_and_lowest_ionisation_energies": [8.7e-15, 9.3e-15]}, "kT = 10 eV": {"value": 6.6e-14, "with_the_methods'_highest_and_lowest_ionisation_energies": [6.5e-14, 6.7e-14]}}, "on_G₀W₀'s_levels": {"G₀W₀_levels_[binding_eV,kinetic_eV,electrons,make-up]": [[12.1, 57.9, 2, "52% O 2p, 22% H 1s"], [13.4, 52.5, 2, "35% C 2p, 34% F 2p"], [13.7, 42.9, 2, "68% C 2p"], [13.7, 72.4, 6, "61% F 2p, 23% C 2p"], [14.3, 56.8, 2, "42% C 2p, 41% F 2p"], [14.3, 79.4, 2, "72% F 2p"], [14.9, 82.1, 4, "93% F 2p"], [15.4, 46.4, 2, "41% C 2p, 20% F 2p"], [16.0, 46.3, 2, "41% C 2p, 20% H 1s"], [16.3, 34.7, 2, "57% C 2p, 26% H 1s"], [16.6, 51.5, 2, "33% C 2p, 27% F 2p"], [17.6, 69.1, 4, "70% F 2p"], [18.5, 33.8, 2, "51% C 2p, 21% O 2p"], [18.6, 69.7, 2, "65% F 2p"], [19.7, 47.5, 2, "26% O 2p, 25% C 2p"], [21.0, 39.3, 2, "31% C 2p, 28% C 2s"], [21.3, 44.4, 2, "32% C 2s, 23% H 1s"], [25.1, 41.8, 2, "52% C 2s, 20% H 1s"], [26.4, 41.6, 2, "54% C 2s"], [33.7, 69.8, 2, "56% O 2s"], [36.3, 105.7, 4, "84% F 2s"], [37.3, 94.7, 2, "74% F 2s"], [189.2, 296.5, 2, "99% B 1s", "DFT's"], [281.2, 435.5, 8, "99% C 1s", "DFT's"], [525.3, 793.8, 2, "100% O 1s", "DFT's"], [672.6, 1012.8, 6, "100% F 1s", "DFT's"]], "BEB_cross_section_Å²": {"15 eV": 0.516, "20 eV": 3.23, "30 eV": 8.55, "50 eV": 13.9, "70 eV": 15.8, "100 eV": 16.3, "200 eV": 14.0, "500 eV": 8.79, "1000 eV": 5.48}, "its_peak": {"eV": 94, "Å²": 16.3}, "BEB_rate_coefficient_for_Maxwellian_electrons_m³_per_s": {"kT = 2 eV": 8.7e-17, "kT = 3 eV": 1.2e-15, "kT = 5 eV": 1.2e-14, "kT = 10 eV": 8.1e-14}, "agreement": "Its first level, at 12.06 eV, is 4% above ωB97M-V's vertical ionisation energy. Its peak is 14% above that on Hartree–Fock's levels, and its rate at kT = 3 eV is 33% above theirs."}, "in_ωB97M-V": {"dipole_moment_D": 6.53, "mean_polarisability_Å³": 9.81}, "atoms_in_ωB97X-D3(BJ)_Å": "B 0.000 0.000 0.000; F -0.278 0.538 1.235; F 0.460 0.907 -0.909; F 0.669 -1.189 0.047; C -3.673 0.240 -0.044; C -3.606 -1.288 -0.120; C -2.122 -1.556 0.066; O -1.474 -0.424 -0.594; C -2.428 0.667 -0.806; H -4.589 0.658 -0.485; H -3.609 0.574 1.003; H -3.942 -1.644 -1.107; H -4.210 -1.789 0.650; H -1.745 -2.468 -0.413; H -1.822 -1.541 1.124; H -2.591 0.736 -1.891; H -1.964 1.592 -0.443", "run_times": ["ωB97X-D3(BJ) relaxations of a neutral species, with its vibrations, and its single points in four functionals and with spin–orbit coupling, and its ions at that structure, its Hartree–Fock orbitals and its dipole in small fields, in PySCF (17 atoms): 763 s on 8 vCPUs (AMD EPYC).", "ωB97X-D3(BJ) single points of a neutral and its cation, with the neutral's Hartree–Fock orbitals and G0W0 levels, in PySCF (17 atoms): 105 s on 8 vCPUs (Intel Xeon)."]}